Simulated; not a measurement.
{"material": "amorphous C₆₇Si₃₃ at 2.208 g/cm³", "nominal_atomic_percent": {"C": 67.0, "Si": 33.0}, "how_its_cells_were_made": "Learned potentials (NEPs) cooled 6 melts of about 100 atoms (starting temperature 3200 to 3900 K) at 28 to 480 K/ps, at the stated density. Of several coolings of each, the amorphous one of lowest energy was annealed by the learned potential PET-MAD. The amorphous ones were 4 from NEP89 and 1 from the NEP fitted to PBEsol. VASP, in r²SCAN+rVV10 without spin, then relaxed each glass's atoms at 0 K. Springs hindered gas molecules from forming while it was hot. The density is an input. So fast a quench leaves far more dangling bonds than a real film has, and the composition may really crystallise or unmix.", "remarks": ["Some of these results are doubtful; see the notes after them."], "cell": "Number 1 of 4. One cell's values scatter about the glass's.", "atoms_in_the_cell": {"C": 67, "Si": 33}, "structure": {"method": "A learned potential's quench, last relaxed in r²SCAN+rVV10 by our DFT code.", "cubic_cell_side_angstrom": 10.92, "positions_angstrom": {"C": [[7.97, 8.03, 3.45], [5.28, 8.02, 7.84], [9.73, 10.73, 2.79], [7.17, 8.27, 2.25], [0.76, 6.6, 4.7], [6.96, 5.83, 3.33], [2.47, 7.19, 9.39], [2.57, 3.58, 4.16], [8.13, 10.77, 5.54], [8.6, 5.8, 5.04], [5.92, 10.85, 2.94], [4.51, 4.46, 2.8], [3.18, 5.85, 9.65], [3.25, 3.68, 5.4], [3.38, 8.89, 3.2], [8.88, 8.49, 7.05], [4.96, 9.1, 5.64], [1.41, 3.8, 0.14], [2.75, 7.65, 8.14], [7.2, 2.18, 10.55], [6.03, 3.54, 6.77], [6.95, 10.86, 8.36], [7.82, 4.46, 5.0], [3.12, 4.14, 2.92], [10.29, 10.43, 6.27], [10.3, 8.09, 10.37], [10.45, 10.25, 1.58], [10.16, 4.31, 8.9], [6.21, 6.07, 2.14], [10.01, 8.98, 5.92], [0.07, 5.34, 8.53], [1.72, 7.1, 3.72], [1.72, 10.04, 10.22], [0.0, 2.26, 6.44], [1.1, 2.86, 5.87], [1.97, 7.95, 1.46], [9.2, 4.2, 0.6], [5.14, 9.66, 0.21], [7.89, 1.31, 5.26], [3.4, 1.13, 1.3], [1.98, 8.55, 7.2], [1.66, 6.83, 2.3], [10.23, 1.52, 10.19], [1.34, 2.96, 4.43], [5.57, 3.88, 3.72], [5.79, 8.89, 6.72], [2.32, 3.52, 6.5], [6.82, 4.61, 4.03], [5.85, 8.09, 9.12], [5.59, 2.4, 3.67], [7.91, 6.67, 3.93], [2.63, 4.09, 7.71], [7.88, 10.18, 0.18], [9.99, 1.22, 3.32], [8.74, 3.92, 8.63], [10.76, 10.84, 7.54], [8.72, 1.08, 2.45], [10.31, 4.28, 2.93], [9.59, 4.33, 1.81], [4.01, 7.16, 7.4], [2.8, 9.01, 1.9], [5.06, 5.27, 1.78], [2.75, 8.0, 4.13], [5.81, 4.56, 7.68], [10.54, 6.49, 7.64], [6.48, 7.3, 1.5], [8.54, 2.58, 7.89]], "Si": [[1.27, 8.19, 10.6], [7.4, 5.3, 8.45], [8.99, 9.47, 4.25], [10.08, 8.12, 8.58], [0.49, 7.58, 6.29], [10.59, 3.39, 10.49], [6.56, 9.86, 1.48], [4.91, 3.16, 5.38], [7.14, 1.26, 3.56], [7.46, 9.78, 6.99], [7.72, 2.91, 6.24], [4.06, 5.32, 7.99], [9.83, 1.14, 5.24], [8.75, 6.58, 6.91], [3.9, 5.98, 0.47], [8.5, 1.09, 0.39], [4.68, 1.29, 2.49], [10.2, 1.64, 8.16], [3.37, 8.19, 5.9], [4.9, 9.69, 3.93], [1.11, 9.81, 8.37], [7.33, 1.55, 8.87], [0.49, 0.33, 0.28], [0.32, 2.57, 2.99], [1.83, 2.13, 1.13], [5.28, 7.77, 0.01], [9.45, 9.23, 0.49], [7.81, 3.89, 10.37], [10.34, 5.53, 4.26], [2.03, 5.05, 1.59], [1.76, 4.67, 9.28], [6.51, 9.82, 9.76], [3.34, 10.29, 0.56]]}}, "density": {"method": "It's an input.", "g_per_cm3": 2.21}, "pressure": {"method": "The static pressure at that density, in r²SCAN+rVV10 by our DFT code.", "known_error": "It was within 1.5 GPa of VASP's in 19 films. It depends on the quench, and isn't a prediction of a deposited film's stress.", "gpa": -6.7}, "thermal_conductivity": {"method": "Calculated by the harmonic theory of Allen and Feldman, in r²SCAN+rVV10 without spin, by our plane-wave PAW DFT code. That relaxed the cell's atoms again at its volume, to 0.003 eV/Å, and found its force constants by perturbation theory, at 500 eV and the k-point (¼, ¼, ¼). They were interpolated to 4×4×4 wavevectors. The long-ranged forces of the Born charges are left out in this cell, where the filled and empty levels at that k-point, which may be a defect's, lie within 0.5 eV, and the levels there are smeared by 0.05 eV. A mode's diffusivity sums its couplings to the others by the heat flux, and we gave that sum's delta function a Gaussian's standard deviation of 1.8 meV, which is four spacings of the lower half of the modes. The modes have Bose–Einstein statistics, and the structure is frozen at every temperature. Anharmonicity, the long free paths of sound waves, any electrons' heat and a film's interfaces are left out.", "known_error": "It failed its check, and can read far too low. For 17 films of silicon nitride, silicon and carbon at room temperature, it gave a median 0.7 of the measured value, and 0.4 to 1.0 for eight in ten. It told them apart no better than one constant does. Hydrogenated silicon came out at a third of the measured value, and a bulk diamond-like carbon at under a tenth. Three carbon films read 0.8 to 1.5 at room temperature, and 0.4 to 0.9 at 100 K.", "cautions": ["Some of these results are doubtful; see the notes after them."], "at_300_k_w_per_m_k": 1.01, "along_x_y_and_z_at_300_k_w_per_m_k": [0.948, 0.889, 1.18], "by_temperature_w_per_m_k": {"100 K": 0.426, "150 K": 0.659, "200 K": 0.822, "250 K": 0.932, "300 K": 1.01, "400 K": 1.1, "500 K": 1.15, "600 K": 1.18}, "notes_on_the_results": {"cautions": ["In this cell, halving or doubling the Gaussian changes the value at 100 K by 18%."]}}, "notes_on_the_results": {"remarks": ["1 of the 6 melts ended with crystallites or stacked layers, and is left out.", "One melt gave no relaxation. The relaxation stalled."]}, "run_times": ["r²SCAN+rVV10 relaxation, perturbation theory and Allen–Feldman sums in our DFT code (100 atoms): 442 s on 16 vCPUs (AMD EPYC)."]}